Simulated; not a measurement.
{"film": "amorphous In–Ga–Zn oxide (In:Ga:Zn = 3:1:1)", "defect": "two H in an oxygen vacancy", "method": "Plane-wave PAW DFT in VASP 6.6.1, with the potentials In_d, Ga_d_GW, Zn, O and H, at 450 eV, in a periodic amorphous cell of about 72 metal atoms, made self-consistent at the one k-point (¼, ¼, ¼). Each run begins with a rough one in PBEsol, which in a charged cell gives a BRMIX warning, as it starts from neutral atoms. Every run is a single point at a structure that r²SCAN relaxed in our DFT code, in a cell that a learned potential had quenched. A defect's structure is a minimum from a search about one site. It needn't be the lowest there, nor its charge the stable one. The cell has one defect for about 100 O, and a uniform background cancels any charge. Its O are matched to the perfect film's by the least movement, which also names any vacant site, and a distance from the defect is from the nearest of that site and its H. r²SCAN and LAK are meta-GGAs, and HSE06 is a screened hybrid. A shift is a core electron's binding energy, as XPS sees it, less its element's mean in the perfect cell. An initial-state shift has no hole, and is that of the depth of r²SCAN's 1s level, for the metals too. A shift with the hole comes from the cost in total energy of taking an electron from one atom's O 1s, In 3d, Ga 2p or Zn 2p shell and out of the cell, while the valence electrons relax, without spin, and the atoms and the other core electrons are held. That cost less the 1s level's depth is set against its mean over eight O, or two atoms of that metal, drawn at random from the perfect cell, and the difference is added to the initial-state shift. A defect's cell is aligned with the perfect one on the levels of the half of the atoms that lie furthest from the defect. The atoms described are any hydroxyl's O, the nearest metal to any H on metal and, where electrons are trapped, the nearby metal or pair of metals whose spheres gain most s electrons in r²SCAN. Beside an H, those must also match the metals that hold the electrons in our DFT code. If that leaves no O or no metal, the most changed one is added, which is that within 4 Å whose 1s level the defect moves most, up or down. In, Ga and Zn count as bonded to O within 2.65, 2.35 and 2.5 Å, and to H within 2.45, 2.2 and 2.25, and H to O within 1.3.", "film's_making": "The film is modelled by 8 cubic, periodic and stoichiometric cells of 168 atoms, with no surface and no hydrogen of their own. A learned potential cooled each from a melt, at 10 K/ps from 1,900 to 700 K, at no pressure. r²SCAN relaxed the cells to zero pressure, though a cube keeps a shear stress of about 1 GPa, and aged them: it put a vacancy (neutral, and +2) or a proton at each O, or a hydride beside each metal atom, relaxed, undid that and relaxed again, and kept any form that was over 0.04 eV lower with no O–O or metal–metal bond. A wider search can still find lower ones. A sputtered or ALD film isn't made so, and its structure may differ.", "known_errors": "An initial-state shift can have the wrong sign beside a defect: in our first 450 or so defects, r²SCAN's hole added 0.4 to 1.0 eV at a hydroxyl, and took 0.3 to 1.0 eV from a metal with trapped electrons, 0.2 ± 0.1 from a hydride's metal and 0.1 ± 0.2 from an O beside a vacancy. Beside a charged defect that was alone, with no free carriers, the shifts would be roughly 0.2 eV higher for each positive charge and lower for each negative one, which can be 100% of them, and that isn't added. The few drawn atoms leave the zero of the shifts with a hole unsure by about 0.04 eV, or 8% of a shift of 0.5 eV. In five defects' cells, a cutoff of 600 eV or four k-points moved r²SCAN's shifts by at most 0.01 eV, or 2% of their mean size. Between gases, such shifts were within about 5% of those of PySCF with all electrons, though each metal had only two or three gases. No larger cell was tried, and no second code has repeated a film.", "lab_check": "Against hydroxyls' measured O 1s shifts in eight crystalline hydroxides and oxyhydroxides, r²SCAN's were 14% (0.16 eV) off on average, mostly too small, which passes our bar of 25%. LAK's and HSE06's were 12% off. In amorphous InGaZnO₄, ZnGa₂O₄ and ZnAl₂O₄, seven separations of O 1s from a metal's line, less the same in that metal's own oxide, were 92% (0.23 eV) off in r²SCAN, which misses that bar, though the sources themselves scatter by 0.1 to 0.3 eV. The shifts of metal–metal bonds in GaSe and InSe had the right sign and were 33% too small, but are too few for a test. No shift at a vacancy or a hydride was checked.", "series": "XPS shifts: pairs of H in oxygen vacancies in amorphous In–Ga–Zn oxide (In:Ga:Zn = 3:1:1)", "cell": {"name": "cell 7, site 113", "atoms_with_no_defect": "In42 Ga14 Zn14 O98", "side_Å": 12.91, "film's_density_g/cm³": 6.27}, "charge": "0", "hydrogen_is": "two H on metals", "metals_about_the_vacant_site_in_the_perfect_film": "In2Ga", "atoms_within_4_Å_of_the_defect_or_described_below,_by_their_numbers_in_this_cell,_xyz_in_Å": "the vacant site: 2.42 0.06 -0.03; H 167: 0.00 0.00 0.00; H 168: 2.48 0.10 -0.40; Ga 48: 3.39 -0.03 -1.76; Zn 61: -0.17 -1.28 1.16; In 36: 1.20 1.43 0.20; O 121: 0.55 -2.09 -1.09; O 87: 2.03 1.12 2.20; O 109: -0.44 2.39 0.94; O 160: 3.01 1.67 -2.46; Zn 62: -1.76 1.20 1.69; O 117: 5.13 0.00 -1.19; O 135: 3.65 -2.46 -0.56; O 79: -0.47 -0.06 2.78; O 132: 1.49 -2.17 1.62; In 2: 2.94 -1.06 2.63; O 75: 2.88 -1.36 -2.98; O 100: 4.65 0.37 2.04; O 155: 2.58 3.13 0.29; O 141: -1.65 -2.55 0.89; O 101: -3.07 0.07 0.82; O 102: -2.32 -1.73 -1.57; In 6: 3.82 2.31 1.99; Ga 54: -1.11 -3.04 -0.90; Ga 52: 1.01 -1.76 -2.83; In 14: -3.26 0.19 -1.19; O 120: 0.24 -0.31 -3.59; O 154: -2.37 1.85 -2.02; O 107: 0.10 2.89 -2.21; In 38: 1.89 -3.55 -0.09; In 1: -1.32 3.37 -0.69; In 9: 3.98 3.34 -1.53; Ga 49: 0.82 1.03 3.63; In 3: 5.32 -2.40 0.63; In 28: -0.95 1.43 -3.49; O 159: 5.27 2.77 0.42", "about_this_form": ["The film doesn't go back once this defect is undone, so its changes include a lasting rearrangement."], "atoms": [{"line": "O 1s of atom 87", "is": "the most changed O within 4 Å", "neighbours_(and_how_many_O_each_metal_has)": "Ga at 1.88 Å (4 O), In at 2.16 Å (5 O), In at 2.19 Å (3 O), In at 2.40 Å (6 O)", "from_the_defect_Å": 2.51, "in_the_perfect_film": "Ga at 1.85 Å (5 O), In at 2.09 Å (5 O), In at 2.21 Å (6 O)", "moved_from_there_Å": 0.26, "initial-state_shift_in_r²SCAN_eV": 0.82, "of_which_the_change_from_the_perfect_film_eV": 0.97, "shift_with_the_hole_eV": {"r²SCAN": 0.76, "LAK": 0.77, "HSE06": 0.82}}, {"line": "Zn 2p of atom 61", "is": "the nearest metal to an H on metal", "neighbours": "O at 1.94, 1.97, 2.05 and 2.49 Å; H at 1.73 Å; nearest metal Ga at 2.87 Å", "from_the_defect_Å": 1.73, "in_the_perfect_film": "O at 1.90, 1.92, 1.97 and 2.29 Å; nearest metal In at 2.87 Å", "moved_from_there_Å": 0.89, "initial-state_shift_in_r²SCAN_eV": 0.38, "of_which_the_change_from_the_perfect_film_eV": 0.06, "shift_with_the_hole_eV": {"r²SCAN": 0.05, "LAK": -0.01, "HSE06": 0.05}}, {"line": "Ga 2p of atom 48", "is": "the nearest metal to an H on metal", "neighbours": "O at 1.83, 1.88 and 1.88 Å; H at 1.63 Å; nearest metal Ga at 3.14 Å", "from_the_defect_Å": 1.63, "in_the_perfect_film": "O at 1.83, 1.83, 1.90 and 1.99 Å; nearest metal In at 3.04 Å", "moved_from_there_Å": 0.26, "initial-state_shift_in_r²SCAN_eV": 0.61, "of_which_the_change_from_the_perfect_film_eV": 0.43, "shift_with_the_hole_eV": {"r²SCAN": 0.4, "LAK": 0.4, "HSE06": 0.44}}], "other_atoms_within_4_Å": {"columns": "the atom (and its neighbours), its distance from the defect in Å, its initial-state shift in r²SCAN, and the change in that from the perfect film, in eV", "rows": ["In 36 (3 O and 2 H, was 5 O) 1.85 0.81 0.49", "O 121 (InGa2Zn, was InGa2) 2.42 -0.16 0.17", "O 109 (In2Zn) 2.61 -0.37 -0.03", "O 160 (InGaZn, was In2GaZn) 2.64 0.21 -0.30", "Zn 62 (4 O) 2.72 -0.28 0.20", "O 117 (In2Ga) 2.77 0.25 0.16", "O 135 (In3) 2.81 -0.22 -0.04", "O 79 (InGaZn2) 2.82 0.47 0.27", "O 132 (In3Zn) 2.93 -0.04 0.02", "In 2 (6 O) 2.93 0.65 0.34", "O 75 (InGa2, was In2Ga2) 2.99 0.69 0.08", "O 100 (In3Zn) 3.06 0.25 0.30", "O 155 (In4) 3.09 1.07 0.37", "O 141 (InGaZn) 3.17 -0.08 -0.24", "O 101 (InZn2) 3.18 -0.49 0.12", "O 102 (InGa2) 3.29 -0.04 -0.06", "In 6 (5 O) 3.33 0.75 0.44", "Ga 54 (5 O) 3.36 -0.03 0.08", "Ga 52 (4 O) 3.40 0.04 0.07", "In 14 (5 O) 3.48 -0.01 -0.15", "O 120 (InGaZn) 3.61 0.00 -0.02", "O 154 (In3, was In4) 3.62 0.12 -0.28", "O 107 (In3, was In4) 3.64 0.05 -0.37", "In 38 (6 O) 3.65 -0.47 -0.14", "In 1 (6 O) 3.69 -0.45 -0.22", "In 9 (6 O) 3.75 0.55 0.10", "Ga 49 (4 O, was 5 O) 3.86 0.61 0.58", "In 3 (5 O) 3.86 0.14 -0.02", "In 28 (5 O) 3.90 0.23 -0.15", "O 159 (In3Ga) 3.95 0.68 0.17"]}, "initial-state_shifts_in_r²SCAN_of_the_cell's_97_O": {"mean_change_from_the_perfect_film_of_the_18_within_4_Å_eV": 0.07, "greatest_eV": {"here": 1.16, "at_the_same_sites_in_the_perfect_film": 0.7}, "number_over_+0.8_eV": {"here": 3, "at_the_same_sites_in_the_perfect_film": 0}}, "mean_seconds_for_one_hole_on_16_vCPUs,_with_the_last_two_starting_from_r²SCAN's_orbitals": {"the start in PBEsol": 252, "r²SCAN": 410, "LAK": 620, "HSE06": 2327}, "run_times": ["r²SCAN ground state, with core levels and field gradients, in VASP, 2 runs (168 to 169 atoms): 625 to 854 s each on 16 vCPUs (AMD EPYC, Intel Xeon).", "single points with a core hole in r²SCAN, then LAK, then HSE06, in VASP, 3 runs (169 atoms): 3,302 to 4,172 s each on 16 vCPUs (AMD EPYC, Intel Xeon).", "LAK ground state, with core levels and field gradients, in VASP (169 atoms): 827 s on 16 vCPUs (AMD EPYC).", "HSE06 ground state, with core levels and field gradients, in VASP (169 atoms): 3,944 s on 16 vCPUs (AMD EPYC)."]}